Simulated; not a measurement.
{"step": "AlH3(N(CH3)3)* → AlH2(N(CH3)3)* + H*", "face": "θ-CuAl₂(001)", "about": "Part of a network of reactions for the thermal atomic layer deposition of CuAl2 on itself. The slab was cut from the crystal at rev-vdW-DF2's lattice (a = 6.044, c = 4.870 Å), and is 7.1 Å thick, with its lowest 55% of atoms held and Al outermost. In rev-vdW-DF2 it had the lowest surface energy of 29 endings of 9 low-index faces that aren't polar, each in its smallest cell, at chemical potentials midway between those of the film's equilibria with its two neighbouring solids. In rev-vdW-DF2's tests of this slab with Cl, CO and an adatom, a finer k-mesh than the energies' moved an energy of adsorption by up to 0.07 eV (5.8%), a wider cell (where the site was the same) by 0.02 eV (1.8%), and more held layers by 0.10 eV (8.0%), where the percentages are of those energies' mean size. The film is taken to be this form of the crystal, though it may grow in another, or be amorphous.", "method": "Plane-wave PAW DFT in our DFT code. rev-vdW-DF2 made the structures and vibrations, from starts that learned potentials proposed, and r²SCAN+rVV10, optB88-vdW and RPBE are single points on those structures. optB88-vdW is close kin to rev-vdW-DF2, so their agreement shows little, and RPBE has no dispersion, so it binds large fragments too weakly. A star marks what is adsorbed. Each fragment is alone in its cell on a clean face, where a film that grows is crowded and rough. Energies are electronic, with no zero-point energy unless they say so. The slab is Al64Cu24, with its lowest 48 atoms held, in a cell of 1.46 nm² by 25 Å, with a dipole correction. Its k-mesh is 3×3 for structures and 3×3 for energies, which are extrapolated from a Gaussian smearing of 0.2 eV. Each energy had a search for lower electronic states. rev-vdW-DF2's also tested for a magnet, and the other methods have spin only where it found one. Wavenumbers are with the slab held still, so by the reduced mass the stretch of a bond to one of its atoms is too low, by up to about half where that atom is much the lighter. Reactants and products are each at their lowest found, and apart, from runs that aren't among those timed here. For a metal complex that any cycle doses, a whole silane, H2, O2, O3 and N2O, that is only among the forms in which it lands from the gas. Free molecules and solids were relaxed in rev-vdW-DF2 too, in cells and meshes of their own, and each method has one cutoff for them and the slab. Atoms count as bonded within 1.22 times the sum of their covalent radii plus 0.1 Å, and hollows of different stacking aren't told apart.", "search": "The learned potential PET-MAD began 18 scans and 40 guesses with the bonds half made, and refined the lowest, which it also tried at 24 other places. Another learned potential climbed from 32 copies of the lowest tops. DFT tried 4 of the lowest paths, and a lower one may exist. Moves between sites and conformers are taken to be faster than the step. One calculator jumped between all these structures, which is the likely cause of any warning on its trajectory's energy.", "known_errors": ["Against 15 barriers of small molecules on Ru, Rh, Ir and NiAl, derived from measurements (three are those of functionals that match molecular beams, one of them RPBE), the mean absolute error was 0.41 eV (46% of the mean size) in rev-vdW-DF2, 0.50 (55%) in r²SCAN+rVV10, 0.35 (39%) in optB88-vdW and 0.16 (18%) in RPBE. On average rev-vdW-DF2 put the 7 from the gas 0.56 eV (77%) too low, the 5 splittings on the surface 0.29 eV (31%) too low and the 3 recombinations 0.28 eV (22%) too high. In rev-vdW-DF2, 29 differences between them of over 0.2 eV (0.87 on average) were 58% off, and 86% had the right sign. So rev-vdW-DF2 missed our pass mark (0.2 eV and 25%, with differences under 50% off and 85% right in sign). RPBE met it. Trends between faces are barely tested. No measured case had a halogen, a precursor or a large ligand, or was on Mo or a silicide.", "In all 26 whole reactions that were checked against tabulated enthalpies (of metal halides, carbonyls and RuO₄), all four methods put the way from the gaseous precursor to the film too far uphill, by a mean 1.6 to 1.9 eV a molecule (47% to 57% of the mean size). Their spread doesn't show this error, and how it's shared among the steps is unknown.", "A random 162 steps were searched again on PET-MAD alone, about three times as hard and from another seed. In rev-vdW-DF2 its top was over 0.1 eV lower (about 14% of a typical barrier) in 24, and that much higher in 11. Only 10 of the lower ones were converged saddles that lead to the products, and those were at most 0.5 eV lower.", "As a test of the program alone, VASP made r²SCAN+rVV10 single points on the same structures for 1099 steps of smaller fragments without spin. Its barriers differed from our DFT code's by a mean 0.004 eV (0.6% of their mean size), and by at most 0.03."], "outcome": "The top is a saddle that was converged on DFT's forces, with a negative curvature along its mode. DFT relaxations from its two sides gave the structures before and after it. Those could stop at 0.05 eV/Å, so either may be a shelf and no true minimum.", "top_above_the_reactants_eV": {"rev-vdW-DF2": 0.65, "r²SCAN+rVV10": 0.64, "optB88-vdW": 0.69, "RPBE": 0.66, "range": "0.05 eV, 8% of their mean size (0.05 eV without RPBE)"}, "top_above_the_free_molecule_eV": {"rev-vdW-DF2": -1.1, "r²SCAN+rVV10": -1.36, "optB88-vdW": -1.04, "RPBE": -0.39, "range": "0.97 eV, 100% of their mean size (0.32 eV without RPBE)", "signs": "agree"}, "reaction_energy_eV": {"rev-vdW-DF2": 0.32, "r²SCAN+rVV10": 0.43, "optB88-vdW": 0.31, "RPBE": 0.25, "range": "0.18 eV, 55% of their mean size (0.12 eV without RPBE)", "signs": "agree"}, "rates": {"about": "By transition-state theory, at kT/h over the highest in free energy of the top and the two sides, with no tunnelling, diffusion or count of equivalent paths. Where two fragments meet, a constant is per site, and is to be multiplied by both coverages. The adsorbate's atoms vibrate harmonically on a rigid slab, with imaginary modes and those under 50 cm⁻¹ raised to that, which understates the entropy of what is loosely bound.", "°C": [200, 300, 400], "forward": {"rev-vdW-DF2_zero_point_change_to_the_top_eV": -0.07, "rev-vdW-DF2_prefactor_over_the_top_at_300_°C_per_s": "1.6e+13", "log10_rate_constant_per_s": {"rev-vdW-DF2": [7.0, 8.1, 8.9], "r²SCAN+rVV10": [7.0, 8.2, 9.0], "optB88-vdW": [6.5, 7.8, 8.6], "RPBE": [6.9, 8.0, 8.9], "range": [0.5, 0.4, 0.4], "range_without_RPBE": [0.5, 0.4, 0.4]}}, "backward": {"rev-vdW-DF2_zero_point_change_to_the_top_eV": -0.02, "rev-vdW-DF2_prefactor_over_the_top_at_300_°C_per_s": "5.2e+12", "log10_rate_constant_per_s": {"rev-vdW-DF2": [9.4, 10.0, 10.4], "r²SCAN+rVV10": [10.7, 11.0, 11.3], "optB88-vdW": [8.8, 9.5, 10.0], "RPBE": [8.6, 9.3, 9.8], "range": [2.1, 1.7, 1.5], "range_without_RPBE": [1.9, 1.5, 1.3]}}, "from_the_gas": {"about": "Of an ideal gas that is trapped at every collision, and then either leaves or takes this step, on 15 sites a nm².", "collisions_per_site_and_s_at_10_Pa": [8600.0, 7800.0, 7200.0], "log10_chance_per_collision": {"rev-vdW-DF2": [0.0, 0.0, 0.0], "r²SCAN+rVV10": [0.0, 0.0, 0.0], "optB88-vdW": [0.0, 0.0, 0.0], "RPBE": [-0.7, -1.2, -1.6], "range": [0.7, 1.2, 1.6], "range_without_RPBE": [0.0, 0.0, 0.0]}}}, "in_rev-vdW-DF2": {"apart": {"AlH3(N(CH3)3)*": "Al to 4 Al and 1 Cu; H to 1 Al (×3)", "AlH2(N(CH3)3)*": "Al to 4 Al and 1 Cu; H to 1 Al (×2)", "H*": "H to 1 Al"}, "along_the_path": {"before": {"eV_against_the_top_on_the_structures_mesh": -0.66, "parting_Al1–H17_Å": 1.79, "bonded": "Al to 4 Al and 1 Cu; H to 1 Al (×3)"}, "top": {"eV_against_the_top_on_the_structures_mesh": 0.0, "parting_Al1–H17_Å": 2.58, "bonded": "Al to 4 Al and 1 Cu; H to 1 Al (×3)"}, "after": {"eV_against_the_top_on_the_structures_mesh": -0.26, "parting_Al1–H17_Å": 3.15, "bonded": "Al to 4 Al and 1 Cu; H to 1 Al (×2); H to 2 Al"}}, "at_the_top": {"bonds_to_the_slab_Å": {"Al1–Cu(s)": [2.56], "Al1–Al(s)": [2.67, 2.74, 2.79, 2.84], "H15–Al(s)": [1.78], "H16–Al(s)": [1.78], "H17–Al(s)": [1.66]}, "own_bonds_Å": {"Al1–N6": 2.11, "C2–N6": 1.48, "N6–C7": 1.48, "N6–C11": 1.48, "Al1–H15": 1.75, "Al1–H16": 1.77}, "bader_charge_e": -1.0, "bader_charges_e": {"Al1": 1.46, "C2": 0.28, "N6": -1.12, "C7": 0.28, "C11": 0.29}, "work_function_eV": {"clean": 4.06, "with_it": 2.95}, "d_band_centre_of_the_bonded_atoms_when_clean_eV": -3.8, "largest_move_of_a_slab_atom_Å": 0.28, "wavenumbers_cm-1": "654i 46 53 60 111 148 170 237 243 260 288 292 319 411 414 474 477 587 703 791 982 985 1035 1075 1078 1160 1166 1182 1207 1229 1230 1282 1385 1389 1421 1427 1431 1433 1447 1452 1461 1522 2919 2922 2927 3002 3004 3009 3034 3037 3043", "structure_Å": "Al1 0.00 0.00 1.58; C2 0.92 -1.24 4.07; H3 1.83 -1.47 3.49; H4 1.16 -1.24 5.14; H5 0.17 -2.01 3.86; N6 0.40 0.08 3.65; C7 1.43 1.12 3.92; H8 1.68 1.14 4.99; H9 1.04 2.10 3.61; H10 2.33 0.90 3.33; C11 -0.84 0.39 4.40; H12 -1.60 -0.37 4.17; H13 -0.64 0.39 5.48; H14 -1.22 1.37 4.09; H15 -1.40 1.05 1.73; H16 -1.08 -1.38 1.79; H17 0.37 2.54 1.34; Cu(s) -0.05 -0.01 -0.98; Al(s) 1.11 2.03 -0.06; Al(s) 2.04 -1.08 0.24; Al(s) -2.16 0.99 0.12; Al(s) -1.05 -2.10 0.16"}}, "run_times": ["a search for a fragment's poses with the learned potential PET-MAD (105 atoms): 1,548 s on 16 vCPUs (AMD EPYC).", "a search for a step's saddles with the learned potential PET-MAD (105 atoms): 1,542 s on 16 vCPUs (AMD EPYC).", "rev-vdW-DF2 search for a saddle and its ends in our DFT code, with the learned potential PET-MAD choosing the steps, 2 runs (105 atoms): 1,231 to 1,603 s each on 16 vCPUs (AMD EPYC).", "rev-vdW-DF2 relaxation of a slab in our DFT code (88 atoms): 45 s on 16 vCPUs (AMD EPYC).", "rev-vdW-DF2 single point on a slab in our DFT code, with a search for lower electronic states, 3 runs (88 to 105 atoms): 29 to 369 s each on 16 vCPUs (AMD EPYC).", "r²SCAN+rVV10 single point on a slab in our DFT code, with a search for lower electronic states, 2 runs (88 to 105 atoms): 112 to 186 s each on 16 vCPUs (AMD EPYC).", "optB88-vdW single point on a slab in our DFT code, with a search for lower electronic states, 2 runs (88 to 105 atoms): 32 to 57 s each on 16 vCPUs (AMD EPYC).", "RPBE single point on a slab in our DFT code, with a search for lower electronic states, 2 runs (88 to 105 atoms): 34 to 53 s each on 16 vCPUs (AMD EPYC).", "searches for saddles and their ends with a learned potential, and not DFT (105 atoms): 53 s on one shared H100.", "rev-vdW-DF2 force constants of an adsorbate by finite differences in our DFT code, 3 runs (105 atoms): 834 to 1,164 s each on 16 vCPUs (AMD EPYC)."]}